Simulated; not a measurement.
{"formula": "Co2Pd", "space_group": "I4/mmm", "property": "magnetocrystalline anisotropy and orbital moments", "method": {"name": "r²SCAN with spin–orbit coupling, in the projected form, by second variation, summed by tetrahedra", "program": "dft", "known_error": "On 20 ferromagnetic metals in our tests, given their measured structures and orders, it had the measured easy direction for 16 and the anisotropy constant within a factor of two for 10, but another order can reverse its sign. r²SCAN has no unique form for spins that can tilt. On 60 random magnets with small cells, in the DFT code but with smearing, older PAW data and coarser k-meshes, the spin–orbit part in its multicollinear form, which we trust less, differed from the projected form's by a median of 21%, and had the other sign for 6. In the projected form, second variation came within 10% of self-consistent runs for 56 of the 58 of those that had both."}, "notes": ["The anisotropy field is 2K/M, the magnetic hardness is √(K/μ₀M²), and the bound on the energy product is for a coercivity as large as that field.", "The anisotropy is for 0 K, and includes the dipolar energy. We haven't tested the orbital moments against measurements.", "The remaining notes are on the crystal's structure and ground state.", "r²SCAN puts the magnetic metals Cr, Fe and Co too low in energy beside many of their compounds, so one that has been made can seem unstable, most of all where that element is among its competing phases.", "r²SCAN can give a metal moments that are too large, or that the real one lacks, and can choose the wrong order."], "caution": "The crystal's structure or ground state is in some doubt; see the notes after the results.", "values": {"anisotropy_constant_MJ_per_m3": 1.12, "anisotropy_energy_meV_per_magnetic_atom": 0.13, "easy_axis": "c", "direction_is_clear_of_the_k_point_error": true, "anisotropy_field_T": 2.2, "magnetic_hardness_parameter": 0.91, "bound_on_the_energy_product_kJ_per_m3": 337, "spin_magnetisation_T": 1.3, "orbital_moments_μB": {"spins along c": {"Co": 0.093, "Pd": 0.028}, "spins along a": {"Co": 0.078, "Pd": 0.031}}}, "structure": {"cell": {"a": 2.617, "c": 10.802}, "sites": [["Co", "4e", 0, 0, 0.324], ["Pd", "2a", 0, 0, 0]], "relaxed_in": "r²SCAN", "starting_structure": "a calculated one from the Alexandria database"}, "ground_state": {"method": "r²SCAN", "program": "dft", "energy_above_hull_meV_per_atom": 64, "magnetic_order": "ferromagnetic"}, "notes_on_the_results": {"notes": ["Spin–orbit coupling is added to the collinear state by second variation. In r²SCAN the spin moments within atomic spheres are Co 2.04, Pd 0.31 μB. The magnetic atoms are taken to be those of Co.", "The easy axis is c. Spins at right angles to it, along a, cost 0.129 meV per magnetic atom more, so K = 1.12 MJ/m³, to within about 0.05 from the k-points and how they are summed.", "In meV per magnetic atom, the energy along a less that along c is made of +0.139 from spin–orbit coupling in second variation with smearing, +0.009 from removing the smearing and −0.019 from the dipolar fields between the atoms (without a sample's shape). Half the change in each element's spin–orbit energy is Co +0.247, Pd −0.111. That splits what two elements cause together equally between them, and would add up to the first part if second order were exact.", "Orbital moments are means over a site's atoms, projected on orthogonalised (Löwdin) atomic orbitals, in second variation, and positive where parallel to the atom's spin.", "The dipolar part is summed over the spin density of the run without spin–orbit coupling. It leaves out each atom's field on itself, taking an atom to be all the points that lie nearest to it.", "In its projected form, r²SCAN sees the spin density only along the direction that is being tested, so a tilt of the spins away from that direction has no exchange field.", "The finest k-mesh has 9,000 points. The directions' energies are summed on it by tetrahedra, which have no smearing but converge more slowly with the k-mesh. The density, the spin and orbital moments and the elements' shares have a Gaussian smearing of 0.1 eV. The PAW data and the cutoff, of 561 eV, are the defaults of the DFT code.", "The remaining notes are on the crystal's structure and ground state.", "Learned potentials relaxed some other structures of this formula and put them higher, and DFT didn't calculate them, so one may still be lower."]}, "run_times": {"this_property": ["r²SCAN single point (3 atoms, 1,125 k-points, spin-polarised): 13 s on 4 vCPUs (Intel Xeon).", "NumPy and SciPy, dipolar sum over the spin density: 1 s on 4 vCPUs (Intel Xeon).", "r²SCAN single point with force-theorem magnetic anisotropy, continued from the converged state (3 atoms, 1,125 k-points, 9,000-point k-mesh for the non-self-consistent bands, spin-polarised): 66 s on 4 vCPUs (Intel Xeon).", "Together these used 5.3 vCPU-minutes."]}}